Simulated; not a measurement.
{"film": "amorphous In–Ga–Zn oxide (In:Ga:Zn = 1:3:2)", "defect": "one added H", "method": "Plane-wave PAW DFT in VASP 6.6.1, with the potentials In_d, Ga_d_GW, Zn, O and H, at 450 eV, in a periodic amorphous cell of about 72 metal atoms, made self-consistent at the one k-point (¼, ¼, ¼). Each run begins with a rough one in PBEsol, which in a charged cell gives a BRMIX warning, as it starts from neutral atoms. Every run is a single point at a structure that r²SCAN relaxed in our DFT code, in a cell that a learned potential had quenched. A defect's structure is a minimum from a search about one site. It needn't be the lowest there, nor its charge the stable one. The cell has one defect for about 100 O, and a uniform background cancels any charge. Its O are matched to the perfect film's by the least movement, which also names any vacant site, and a distance from the defect is from the nearest of that site and its H. r²SCAN and LAK are meta-GGAs, and HSE06 is a screened hybrid. A shift is a core electron's binding energy, as XPS sees it, less its element's mean in the perfect cell. An initial-state shift has no hole, and is that of the depth of r²SCAN's 1s level, for the metals too. A shift with the hole comes from the cost in total energy of taking an electron from one atom's O 1s, In 3d, Ga 2p or Zn 2p shell and out of the cell, while the valence electrons relax, without spin, and the atoms and the other core electrons are held. That cost less the 1s level's depth is set against its mean over eight O, or two atoms of that metal, drawn at random from the perfect cell, and the difference is added to the initial-state shift. A defect's cell is aligned with the perfect one on the levels of the half of the atoms that lie furthest from the defect. The atoms described are any hydroxyl's O, the nearest metal to any H on metal and, where electrons are trapped, the nearby metal or pair of metals whose spheres gain most s electrons in r²SCAN. Beside an H, those must also match the metals that hold the electrons in our DFT code. If that leaves no O or no metal, the most changed one is added, which is that within 4 Å whose 1s level the defect moves most, up or down. In, Ga and Zn count as bonded to O within 2.65, 2.35 and 2.5 Å, and to H within 2.45, 2.2 and 2.25, and H to O within 1.3.", "film's_making": "The film is modelled by 8 cubic, periodic and stoichiometric cells of 168 atoms, with no surface and no hydrogen of their own. A learned potential cooled each from a melt, at 10 K/ps from 1,900 to 700 K, at no pressure. r²SCAN relaxed the cells to zero pressure, though a cube keeps a shear stress of about 1 GPa, and aged them: it put a vacancy (neutral, and +2) or a proton at each O, or a hydride beside each metal atom, relaxed, undid that and relaxed again, and kept any form that was over 0.04 eV lower with no O–O or metal–metal bond. A wider search can still find lower ones. A sputtered or ALD film isn't made so, and its structure may differ.", "known_errors": "An initial-state shift can have the wrong sign beside a defect: in our first 450 or so defects, r²SCAN's hole added 0.4 to 1.0 eV at a hydroxyl, and took 0.3 to 1.0 eV from a metal with trapped electrons, 0.2 ± 0.1 from a hydride's metal and 0.1 ± 0.2 from an O beside a vacancy. Beside a charged defect that was alone, with no free carriers, the shifts would be roughly 0.2 eV higher for each positive charge and lower for each negative one, which can be 100% of them, and that isn't added. The few drawn atoms leave the zero of the shifts with a hole unsure by about 0.04 eV, or 8% of a shift of 0.5 eV. In five defects' cells, a cutoff of 600 eV or four k-points moved r²SCAN's shifts by at most 0.01 eV, or 2% of their mean size. Between gases, such shifts were within about 5% of those of PySCF with all electrons, though each metal had only two or three gases. No larger cell was tried, and no second code has repeated a film.", "lab_check": "Against hydroxyls' measured O 1s shifts in eight crystalline hydroxides and oxyhydroxides, r²SCAN's were 14% (0.16 eV) off on average, mostly too small, which passes our bar of 25%. LAK's and HSE06's were 12% off. In amorphous InGaZnO₄, ZnGa₂O₄ and ZnAl₂O₄, seven separations of O 1s from a metal's line, less the same in that metal's own oxide, were 92% (0.23 eV) off in r²SCAN, which misses that bar, though the sources themselves scatter by 0.1 to 0.3 eV. The shifts of metal–metal bonds in GaSe and InSe had the right sign and were 33% too small, but are too few for a test. No shift at a vacancy or a hydride was checked.", "series": "XPS shifts: added H atoms in amorphous In–Ga–Zn oxide (In:Ga:Zn = 1:3:2)", "cell": {"name": "cell 5, site 165, from a later search", "atoms_with_no_defect": "In12 Ga36 Zn24 O96", "side_Å": 12.89, "film's_density_g/cm³": 5.48}, "charge": "+1", "hydrogen_is": "a hydroxyl", "atoms_within_4_Å_of_the_defect_or_described_below,_by_their_numbers_in_this_cell,_xyz_in_Å": "H 168: 0.00 0.00 0.00; O 140: 0.19 -0.92 0.23; O 165: -0.50 2.19 -0.10; Ga 32: -0.42 -2.02 -1.17; Zn 58: 0.29 1.98 1.71; O 76: 1.75 0.71 2.17; O 162: -1.84 -1.02 -2.02; In 6: 0.07 -0.94 2.82; Ga 36: 0.26 2.58 -1.76; O 152: -0.80 0.95 3.09; Zn 66: 3.18 0.21 0.98; Ga 44: -2.37 2.53 -0.09; O 77: -0.67 1.61 -3.03; O 95: -1.71 -3.09 -0.37; O 118: 3.19 -1.57 0.16; Ga 41: -2.19 0.61 -2.75; O 142: -3.18 1.25 -1.24; O 130: 1.92 2.07 -2.38; Ga 34: 2.17 -2.86 0.92; O 149: 0.57 -2.43 -2.75; O 154: -1.76 -2.09 2.58; O 166: 1.05 -3.60 -0.39; O 128: 1.34 -2.54 2.53; Zn 68: -3.25 -1.85 -0.87", "atoms": [{"line": "O 1s of atom 140", "is": "a hydroxyl's O", "neighbours_(and_how_many_O_each_metal_has)": "Ga at 1.88 Å (5 O), In at 2.59 Å (6 O); H at 0.968 Å", "from_the_defect_Å": 0.97, "in_the_perfect_film": "Ga at 1.81 Å (4 O), Ga at 1.82 Å (4 O)", "moved_from_there_Å": 1.14, "initial-state_shift_in_r²SCAN_eV": 0.3, "of_which_the_change_from_the_perfect_film_eV": 1.09, "shift_with_the_hole_eV": {"r²SCAN": 1.07, "LAK": 1.25, "HSE06": 1.11}}, {"line": "Ga 2p of atom 36", "is": "the most changed metal within 4 Å", "neighbours": "O at 1.85, 1.85, 1.85 and 1.87 Å; nearest metal Zn at 3.10 Å", "from_the_defect_Å": 3.13, "in_the_perfect_film": "O at 1.82, 1.85, 1.86 and 1.87 Å; nearest metal Ga at 3.09 Å", "moved_from_there_Å": 1.34, "initial-state_shift_in_r²SCAN_eV": 0.35, "of_which_the_change_from_the_perfect_film_eV": 0.6, "shift_with_the_hole_eV": {"r²SCAN": 0.37, "LAK": 0.37, "HSE06": 0.4}}], "other_atoms_within_4_Å": {"columns": "the atom (and its neighbours), its distance from the defect in Å, its initial-state shift in r²SCAN, and the change in that from the perfect film, in eV", "rows": ["O 165 (Ga2Zn) 2.25 0.86 0.65", "Ga 32 (5 O, was 4 O) 2.37 0.03 0.28", "Zn 58 (4 O) 2.63 0.13 0.21", "O 76 (InGaZn2) 2.87 -0.34 -0.10", "O 162 (Ga2Zn) 2.91 -0.36 0.15", "In 6 (6 O, was 5 O) 2.98 0.18 -0.05", "O 152 (InZn3) 3.33 0.00 0.08", "Zn 66 (4 O) 3.33 -0.06 0.00", "Ga 44 (4 O) 3.47 -0.09 0.21", "O 77 (Ga2Zn) 3.50 0.24 0.17", "O 95 (Ga2Zn) 3.55 -0.30 -0.05", "O 118 (Ga2Zn) 3.56 0.41 0.04", "Ga 41 (4 O) 3.57 0.02 0.17", "O 142 (Ga3) 3.63 0.40 0.07", "O 130 (InGa2) 3.69 0.22 0.26", "Ga 34 (4 O) 3.71 0.04 0.04", "O 149 (Ga2Zn) 3.72 0.32 0.10", "O 154 (InGaZn) 3.76 -0.15 -0.06", "O 166 (Ga3Zn, was Ga2Zn) 3.77 0.55 0.24", "O 128 (In2Ga) 3.83 0.00 -0.06", "Zn 68 (4 O) 3.84 -0.30 0.03"]}, "initial-state_shifts_in_r²SCAN_of_the_cell's_95_O_other_than_a_hydroxyl's": {"mean_change_from_the_perfect_film_of_the_13_within_4_Å_eV": 0.11, "greatest_eV": {"here": 1.16, "at_the_same_sites_in_the_perfect_film": 1.03}, "number_over_+0.8_eV": {"here": 3, "at_the_same_sites_in_the_perfect_film": 2}}, "rough_addition_to_the_shifts_beside_the_defect_if_it_were_alone,_with_no_background_or_free_carriers,_as_a_point_charge_in_the_film's_calculated_static_permittivity_eV": 0.23, "mean_seconds_for_one_hole_on_16_vCPUs,_with_the_last_two_starting_from_r²SCAN's_orbitals": {"the start in PBEsol": 230, "r²SCAN": 388, "LAK": 357, "HSE06": 2130}, "run_times": ["r²SCAN ground state, with core levels and field gradients, in VASP, 2 runs (168 to 169 atoms): 500 to 504 s each on 16 vCPUs (Intel Xeon).", "single points with a core hole in r²SCAN, then LAK, then HSE06, in VASP, 2 runs (169 atoms): 2,568 to 3,646 s each on 16 vCPUs (Intel Xeon).", "LAK ground state, with core levels and field gradients, in VASP (169 atoms): 790 s on 16 vCPUs (Intel Xeon).", "HSE06 ground state, with core levels and field gradients, in VASP (169 atoms): 3,477 s on 16 vCPUs (Intel Xeon)."]}